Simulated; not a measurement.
{"formula": "Ti8IrSn2", "space_group": "Immm", "property": "altermagnetism and spin splitting", "method": {"name": "r²SCAN", "program": "dft", "known_error": "Its classing of a given order agreed with a second analysis for all 137 antiferromagnets in our tests, so it is as sure as the calculated order and structure."}, "notes": ["The values leave out spin–orbit coupling.", "The remaining notes are on the crystal's structure and ground state.", "r²SCAN can give a metal moments that are too large, or that the real one lacks, and can choose the wrong order."], "structure": {"cell": {"a": 4.607, "b": 6.29, "c": 13.539}, "sites": [["Ti", "4g", 0, 0.2598, 0], ["Ti", "4i", 0, 0, 0.1705], ["Ti", "8l", 0, 0.2388, 0.363], ["Ir", "2b", 0, 0.5, 0.5], ["Sn", "4j", 0.5, 0, 0.3139]], "relaxed_in": "r²SCAN", "starting_structure": "a calculated one from the Alexandria database"}, "values": {"is_altermagnet": false, "largest_spin_moment_within_a_sphere_μB": 0.84}, "ground_state": {"method": "r²SCAN", "program": "dft", "energy_above_hull_meV_per_atom": 95, "magnetic_order": "antiferromagnetic"}, "notes_on_the_results": {"notes": ["In the calculated order, spins are opposed in all of the Ti2–Ti2 pairs at 4.45 Å and in none at 4.61 Å. An element's sites are numbered as they come in the structure. The real crystal's pattern can be another.", "It isn't an altermagnet, since a translation takes one spin's atoms to the other's, which makes the two spins' bands the same at every k-point. None of the orders that were searched is one."]}}